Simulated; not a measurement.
{"formula": "LaCu3Se3", "space_group": "P-31m", "property": "relaxed structure and formation energy", "method": {"name": "r²SCAN", "program": "dft", "known_error": "On compounds other than oxides and halides in our tests, it missed measured formation enthalpies by 0.06 eV per atom and volumes by 1.6% on average. Its competing phases and elements may have used any of our builds. Put on one zero, their energies agreed within 0.13 meV per atom in nine of ten, but about one magnetic run in fifty ended in another state."}, "notes": ["A learned potential took the relaxation's first steps, and DFT finished it. No distortion of lower symmetry was looked for, except any that an order of spins or orbitals brings, so the crystal may be unstable against one.", "The hull is built from a list of measured and predicted phases of these elements, in the same method. Most of those were relaxed by a learned potential and then loosely by DFT, which in a few left the potential's cell as it was.", "In our tests the cohesive energies of 22 transition metals missed by 0.4 eV per atom on average, and a compound carries its elements' errors in proportion.", "The formation energy is relative to double hcp La, fcc Cu and trigonal Se.", "r²SCAN puts Cu's and Ag's filled d levels too high, so such a compound's gap is typically 0.6 to 1.1 eV too narrow, and can close."], "values": {"formation_energy_eV_per_atom": -0.914, "energy_above_hull_meV_per_atom": 36, "cohesive_energy_eV_per_atom": 4.23, "band_gap_eV": 1.34, "gap_is_direct": false, "least_direct_gap_eV": 1.47, "density_g_per_cm3": 6.34, "volume_Å3_per_atom": 21.18, "magnetic_order": "none", "dimensions_of_bonding": 3, "is_polar": false, "nearest_neighbours_Å": {"Cu–Se": 2.43, "La–Se": 3.0}, "neighbours": {"La": "6 Se at 3.00 Å and 6 Cu at 3.44 Å [LaSe₆ octahedron, angles 88 to 95°]", "Cu": "4 Se (1 at 2.43 and 3 at 2.50 Å), 3 Cu (1 at 2.71 and 2 at 3.03 Å) and 2 La at 3.44 Å [CuSe₄ tetrahedron, angles 103 to 115°]", "Se": "4 Cu (1 at 2.43 and 3 at 2.50 Å) and 2 La at 3.00 Å"}, "lowest_mixture_of_other_formulas": [{"formula": "LaCuSe2", "space_group": "P2_1/c", "share_of_atoms": 0.571, "formation_energy_eV_per_atom": -1.544, "structure_is_from": "the Materials Project"}, {"formula": "Cu3Se2", "space_group": "P-42_1m", "share_of_atoms": 0.357, "formation_energy_eV_per_atom": -0.191, "structure_is_from": "the Materials Project"}, {"formula": "Cu", "share_of_atoms": 0.071}], "energy_above_that_mixture_meV_per_atom": 36}, "structure": {"cell": {"a": 7.06, "c": 6.869}, "sites": [["La", "2c", "1/3", "2/3", 0], ["Cu", "6k", 0.3523, 0, 0.3738], ["Se", "6k", 0.321, 0, 0.7369]], "relaxed_in": "r²SCAN", "before_relaxation": {"source": "a calculated one, made by putting other elements into a structure from the Materials Project or the Crystallography Open Database and relaxing it with the learned potential PET-OMat", "space_group": "P-31m", "cell": {"a": 7.113, "c": 6.807}, "sites": [["La", "2c", "1/3", "2/3", 0], ["Cu", "6k", 0.3534, 0, 0.3701], ["Se", "6k", 0.319, 0, 0.7398]]}}, "notes_on_the_results": {"notes": ["Through its 6 Se, La shares edges with 3 La and 6 Cu, and corners with 12 Cu. Through its 4 Se, Cu shares edges with 2 La and 3 Cu, and corners with 4 La and 6 Cu (Cu–Se–Cu 107 to 119°).", "Another structure of this formula, one built by analogy with a form of TbCu₃Se₃, in space group R-3, lies 2 meV per atom above the crystal, which counts as a tie, and has nearly the same volume.", "No moments survive from a start with parallel spins.", "The band gap is indirect, from Γ to L. The least direct gap lies at Γ."]}, "run_times": {"relaxation_and_ground_state": ["The learned potential PET-MAD, first guess at the structure, which DFT may not use (14 atoms): 10 s on 4 vCPUs (AMD EPYC).", "r²SCAN single point (14 atoms, 4×4×4 k-mesh, spin-polarised): 3 s on one H100 GPU.", "r²SCAN single point (14 atoms, 150 k-points): 15 s on 4 vCPUs (Intel Xeon 6975P-C).", "r²SCAN relaxation (14 atoms, 4×4×4 k-mesh, 5 steps): 12 s on 4 vCPUs (Intel Xeon 6975P-C).", "r²SCAN single point with band energies, 2 runs (14 atoms, 4×4×4 k-mesh): 14 s (bands at 9 k-points) and 22 s (bands at 35 k-points) on 4 vCPUs (AMD EPYC).", "Together these used 4.9 vCPU-minutes and 3 s of an H100."]}}